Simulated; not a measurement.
{"formula": "ScZr2Ga2", "space_group": "P4/mbm", "property": "Bader charges", "method": {"name": "r²SCAN, with Bader's analysis of the density", "program": "our DFT code", "known_error": "In our tests on over 100 crystals, our DFT code's and VASP's mean charges of an element differed by 0.01 e in the median, and by about 0.3 e at most, in perchlorates, where our DFT code's match a calculation with all the electrons."}, "notes": ["A Bader charge is not an oxidation state: in a salt it's usually smaller, and in an alloy it also counts how the atoms share the space.", "Our own script averages the atoms' charges, and gives any maximum of the density on a bond between two like atoms of a non-metal or metalloid to those atoms.", "Electrons between the atoms, as in an electride, count as an atom's unless the density has a maximum there."], "caution": "The crystal's structure or ground state is in some doubt; see the notes after the results.", "values": {"mean_charges_e": {"Sc": 1.35, "Zr": 1.04, "Ga": -1.71}, "mean_basin_volumes_Å3": {"Sc": 13.1, "Zr": 18.9, "Ga": 24.6}}, "structure": {"cell": {"a": 7.249, "c": 3.811}, "sites": [["Sc", "2a", 0, 0, 0], ["Zr", "4h", 0.175, 0.675, 0.5], ["Ga", "4g", 0.3764, 0.8764, 0]], "relaxed_in": "r²SCAN", "starting_structure": "a calculated one from the Alexandria database"}, "ground_state": {"method": "r²SCAN", "program": "our DFT code", "energy_above_hull_meV_per_atom": 9, "magnetic_order": "ferromagnetic"}, "notes_on_the_results": {"notes": ["The remaining notes are on the crystal's structure and ground state.", "DFT often gives a metal weak moments that the real one lacks, so this one's may not be real."]}, "run_times": {"this_property": ["Our DFT code, r²SCAN single point with Bader charges (10 atoms, 500 k-points, spin-polarised): 32 s on 16 vCPUs (AMD EPYC)."]}}